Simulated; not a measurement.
{"material": "amorphous SiO₂/largely crystalline HfO₂ with an oxide layer of 75% Ho and 25% Gd", "family": "dipole layers between amorphous silica and largely crystalline hafnia", "design": {"dopant": "Ho", "codopant": "Gd", "share": 25}, "added_cations_1e14_per_cm2": {"Gd": 1.81, "Ho": 5.44}, "method": "Learned potentials made this structure. NEP89 quenched the two films, and PET-MAD relaxed them, and then, with every mass set to 25 u, melted the middle of the stack at 5000 K, held it at 3200 K for 4.5 ps, cooled it to 1400 K in 9 ps and then to 100 K, and relaxed it. r²SCAN in VASP at 420 eV (PAW, Γ point, dipole correction) then relaxed it for up to 12 steps, towards 0.12 eV/Å. Atoms tagged 0 stayed where the potentials put them, and those tagged 2 moved as one body. A threshold shift is the vacuum step of a blank, which is the same stack with a layer of HfO₂, less this stack's. The learned potential is poor for open 4f shells, so it melted Y in place of Gd, and only the DFT relaxation tells the two apart. There Gd is trivalent, with its 4f electrons held in the core, so their levels are left out of the gap. The learned potential is poor for open 4f shells, so it melted Y in place of Ho, and only the DFT relaxation tells the two apart. There Ho is trivalent, with its 4f electrons held in the core, so their levels are left out of the gap. Our DFT code has no PAW file of Eu, Gd or Yb with 4f in the core, so VASP calculated these cells. The undoped ones are our DFT code's.", "check_against_measurements": "This method missed its check: for six elements, differences between mean shifts were 0.32 V off, where 0.25 was allowed and predicting no change gives 0.44. That supports a large change's direction, and not its size. The other quantities are unchecked. Measured with Gd alone, in other stacks: about −0.35 V from a cap of unknown dose, though +0.11 V without the gate's silicon overlayer (Caraveo-Frescas et al., Applied Physics Letters, 2012). No measured shift was compared for Ho.", "limits": "There is no silicon channel, gate metal or fixed charge, and the layer was put at the interface by hand. The potentials have no explicit long-range electrostatics. PET-MAD's energies favour large dipoles more than r²SCAN's do, so it probably exaggerates differences between layers. The slab's free faces can set its gap. The melt's height is fixed by an assumed volume for each oxide, which the added thickness mostly repeats.", "note": "This is one small glass. Its step scatters from glass to glass by 0.6 to 1.2 V, depending on the layer, so only the mean of many is a prediction. A state's shares are of its weight inside VASP's PAW spheres, and another division would give other shares.", "caution": "Some of these results are doubtful; see the notes after them.", "zero_of_the_shifts": "The blank only adds HfO₂ to HfO₂, which should shift nothing, yet its vacuum step lies 0.26 ± 0.05 V from that of the stack with no layer, for an unknown cause. So the zero of these shifts is unsure by about that much, and those from the blank were mostly more negative than the measured ones. This layer's mean shift is negative from the blank and positive from the stack with no layer, so the calculation doesn't show which way it moves a threshold.", "threshold_shift_of_all_cells_V": {"mean": -0.245, "standard_error": 0.076, "cells": 127, "mean_from_the_stack_with_no_layer": 0.015}, "r2SCAN": {"vacuum_step_hafnia_less_silica_eV": -1.52, "slab_gap_eV": 3.8, "highest_filled_state_shares": {"Si": 0.0, "O": 0.93, "Hf": 0.04, "Ho": 0.03, "Gd": 0.0}, "lowest_empty_state_shares": {"Si": 0.0, "O": 0.17, "Hf": 0.82, "Ho": 0.0, "Gd": 0.0}, "threshold_shift_V": -0.501, "largest_force_left_eV_per_angstrom": 0.252, "dopants": {"Gd": {"effective_coordination_number": 5.91, "oxygen_bond_angstrom": 2.323, "share_of_its_oxygens_on_Si": 0.15, "share_of_its_oxygens_on_Hf": 0.92}, "Ho": {"effective_coordination_number": 4.67, "oxygen_bond_angstrom": 2.224, "share_of_its_oxygens_on_Si": 0.32, "share_of_its_oxygens_on_Hf": 0.76}}, "Si_O_Si_bridges": 43, "oxygens_on_one_Si": 10, "O_O_bonds": 0}, "structure_from_the_learned_potentials": {"cell_angstrom": [10.5, 10.5, 29.0], "elements": "Si O O Si O O Si O O O O O O O O O O O Si Si O Si O O O O Si Si O O Si O O Si Si O Si O Si Si O O O O Si Si O O O O O O O Si Si O O O Si Si Si O O Si O O O Si O O O Si O Hf Hf O Hf O O O Hf O O Hf O O O O O O Hf Hf Hf O O O O Hf O Hf Hf O O Hf Hf O O Hf O Hf Hf O Hf O Hf O Hf O O O O O Hf O O Hf O O O Hf O O O O O O O O O O O Hf O Hf O O Ho O Gd Ho O Gd Ho Ho O O O O O O O O Ho Ho", "tags": "11011001011100100110111101100100010001010000011110010010001101101000101011122212211221222112121122221112122112222112111122112212112121122122111211111111111111111111", "positions_angstrom": [[2.156, 1.238, 12.86], [3.68, 6.88, 9.642], [6.627, 9.704, 5.341], [0.02, 1.134, 10.912], [9.355, 6.265, 11.57], [6.718, 4.893, 7.535], [4.509, 2.993, 8.248], [5.871, 2.959, 9.132], [7.6, 8.615, 7.633], [8.602, 9.247, 9.804], [7.734, 9.172, 17.366], [1.534, 0.794, 11.452], [5.556, 5.339, 5.198], [1.045, 4.351, 5.858], [4.095, 9.597, 9.749], [8.348, 3.036, 8.198], [1.243, 9.675, 5.472], [7.667, 4.626, 10.139], [1.849, 6.317, 13.852], [0.204, 8.68, 6.248], [5.707, 4.312, 14.672], [0.011, 5.441, 16.206], [3.061, 2.622, 12.558], [1.875, 4.822, 13.215], [4.457, 6.346, 7.317], [9.319, 0.825, 11.891], [4.575, 8.114, 10.315], [7.862, 9.688, 6.418], [9.864, 2.401, 6.161], [10.244, 5.04, 9.436], [4.021, 10.445, 8.358], [7.293, 3.114, 5.75], [2.915, 6.08, 5.225], [0.662, 3.746, 9.672], [3.371, 5.82, 8.38], [4.822, 3.277, 6.668], [7.117, 3.914, 8.779], [0.319, 8.272, 10.528], [1.555, 5.878, 6.114], [8.941, 5.664, 10.128], [3.652, 4.265, 8.798], [3.831, 10.454, 5.237], [1.917, 5.953, 7.695], [3.85, 1.557, 8.447], [6.113, 4.17, 6.196], [2.753, 4.156, 12.01], [6.16, 7.982, 9.865], [5.493, 0.426, 15.31], [0.972, 1.486, 13.861], [1.891, 1.73, 6.09], [5.171, 9.845, 7.376], [1.919, 4.162, 10.625], [8.015, 0.734, 6.906], [0.844, 2.901, 6.595], [10.266, 7.614, 11.947], [9.223, 9.119, 5.74], [2.683, 10.059, 7.522], [0.941, 3.118, 8.208], [10.217, 9.255, 9.369], [7.589, 8.166, 9.147], [2.395, 0.167, 6.035], [4.596, 8.065, 11.968], [8.424, 6.797, 9.123], [8.362, 2.306, 6.727], [4.214, 4.797, 11.942], [4.749, 7.971, 5.318], [0.517, 7.113, 5.857], [4.431, 6.442, 5.703], [0.067, 0.315, 9.515], [0.293, 8.938, 7.855], [10.353, 2.697, 10.562], [5.069, 9.499, 5.777], [9.21, 1.27, 17.428], [2.129, 3.473, 17.312], [4.792, 9.344, 13.847], [3.68, 9.117, 21.983], [4.797, 7.368, 22.272], [6.162, 0.365, 23.744], [1.634, 1.179, 16.591], [3.678, 5.622, 21.983], [4.795, 0.367, 22.269], [7.397, 7.699, 19.423], [3.546, 2.098, 18.255], [7.46, 9.111, 23.372], [3.68, 2.119, 21.981], [9.934, 7.293, 20.13], [8.93, 5.614, 21.984], [6.206, 2.111, 21.786], [8.605, 0.361, 23.794], [2.096, 0.392, 20.055], [7.304, 0.583, 16.783], [2.212, 9.115, 23.376], [2.821, 8.966, 20.017], [3.356, 3.869, 23.796], [4.758, 0.231, 20.212], [10.456, 9.123, 18.001], [8.604, 3.86, 23.793], [4.794, 3.87, 22.269], [8.609, 7.363, 23.8], [7.457, 2.11, 23.37], [3.797, 0.51, 16.575], [0.995, 6.345, 15.246], [2.79, 9.585, 18.028], [2.209, 2.117, 23.371], [0.979, 0.292, 18.315], [0.913, 3.868, 23.745], [8.931, 9.111, 21.983], [9.002, 9.047, 19.28], [3.353, 6.761, 14.312], [10.049, 7.363, 22.275], [10.045, 3.862, 22.27], [0.96, 9.106, 21.792], [7.46, 5.612, 23.372], [2.214, 4.256, 19.411], [5.89, 9.068, 19.09], [3.361, 7.37, 23.802], [2.675, 2.397, 20.064], [7.377, 0.338, 19.32], [3.386, 0.362, 13.427], [9.966, 0.214, 20.091], [6.208, 9.109, 21.788], [6.168, 7.363, 23.746], [5.794, 1.886, 19.331], [7.28, 3.283, 19.629], [6.163, 3.866, 23.744], [2.209, 5.618, 23.375], [4.603, 3.353, 20.189], [0.956, 2.111, 21.788], [9.802, 4.298, 20.08], [0.849, 5.757, 19.633], [6.207, 5.613, 21.787], [5.975, 0.147, 12.866], [0.957, 5.611, 21.79], [3.516, 4.928, 16.963], [9.325, 8.48, 12.885], [3.355, 0.369, 23.794], [8.929, 2.11, 21.98], [5.391, 0.162, 17.807], [0.918, 7.362, 23.751], [0.914, 0.367, 23.745], [2.1, 7.301, 19.264], [5.33, 4.055, 16.605], [4.566, 7.903, 20.12], [10.045, 0.362, 22.27], [3.545, 9.243, 15.545], [6.508, 5.35, 17.597], [10.228, 1.773, 15.473], [3.856, 2.49, 15.761], [9.14, 2.203, 19.438], [3.215, 7.505, 16.9], [8.269, 0.78, 14.995], [4.964, 2.064, 13.856], [7.55, 5.413, 19.758], [5.174, 6.107, 13.295], [6.354, 2.424, 17.316], [0.894, 2.334, 18.759], [6.105, 7.86, 14.481], [9.019, 5.969, 16.243], [5.218, 7.91, 17.504], [1.142, 7.249, 12.747], [0.782, 5.477, 17.648], [0.411, 3.827, 15.953], [7.127, 7.216, 16.491], [8.109, 10.185, 13.076]]}, "structure_after_r2SCAN": {"cell_angstrom": [10.5, 10.5, 29.0], "elements": "Si O O Si O O Si O O O O O O O O O O O Si Si O Si O O O O Si Si O O Si O O Si Si O Si O Si Si O O O O Si Si O O O O O O O Si Si O O O Si Si Si O O Si O O O Si O O O Si O Hf Hf O Hf O O O Hf O O Hf O O O O O O Hf Hf Hf O O O O Hf O Hf Hf O O Hf Hf O O Hf O Hf Hf O Hf O Hf O Hf O O O O O Hf O O Hf O O O Hf O O O O O O O O O O O Hf O Hf O O Ho O Gd Ho O Gd Ho Ho O O O O O O O O Ho Ho", "tags": "11011001011100100110111101100100010001010000011110010010001101101000101011122212211221222112121122221112122112222112111122112212112121122122111211111111111111111111", "positions_angstrom": [[2.26, 1.305, 12.559], [3.631, 6.898, 9.607], [6.627, 9.704, 5.341], [0.016, 1.183, 10.841], [9.409, 6.27, 11.483], [6.718, 4.893, 7.535], [4.509, 2.993, 8.248], [5.872, 2.956, 9.133], [7.6, 8.615, 7.633], [8.558, 9.207, 9.862], [7.587, 9.085, 17.002], [1.558, 0.758, 11.217], [5.556, 5.339, 5.198], [1.045, 4.351, 5.858], [4.082, 9.603, 9.741], [8.348, 3.036, 8.198], [1.243, 9.675, 5.472], [7.659, 4.616, 10.148], [1.814, 6.173, 13.695], [0.204, 8.68, 6.248], [5.644, 4.33, 14.468], [-0.242, 5.29, 15.85], [3.234, 2.6, 12.113], [1.977, 4.683, 13.084], [4.457, 6.346, 7.317], [9.405, 0.858, 11.929], [4.526, 8.106, 10.272], [7.862, 9.688, 6.418], [9.864, 2.401, 6.161], [10.172, 5.047, 9.302], [4.021, 10.445, 8.358], [7.293, 3.114, 5.75], [2.915, 6.08, 5.225], [0.626, 3.804, 9.622], [3.371, 5.82, 8.38], [4.822, 3.277, 6.668], [7.117, 3.914, 8.779], [0.344, 8.333, 10.471], [1.555, 5.878, 6.114], [8.92, 5.666, 10.074], [3.652, 4.265, 8.798], [3.831, 10.454, 5.237], [1.917, 5.953, 7.695], [3.85, 1.557, 8.447], [6.113, 4.17, 6.196], [2.838, 4.174, 11.791], [6.116, 7.973, 9.848], [5.473, 0.267, 15.002], [1.126, 1.774, 13.537], [1.891, 1.73, 6.09], [5.171, 9.845, 7.376], [1.875, 4.328, 10.502], [8.015, 0.734, 6.906], [0.844, 2.901, 6.595], [10.332, 7.605, 11.864], [9.223, 9.119, 5.74], [2.683, 10.059, 7.522], [0.941, 3.118, 8.208], [10.174, 9.289, 9.344], [7.544, 8.158, 9.142], [2.395, 0.167, 6.035], [4.495, 8.02, 11.904], [8.356, 6.784, 9.09], [8.362, 2.306, 6.727], [4.255, 4.894, 11.694], [4.749, 7.971, 5.318], [0.517, 7.113, 5.857], [4.431, 6.442, 5.703], [-0.125, 0.381, 9.433], [0.293, 8.938, 7.855], [10.364, 2.765, 10.569], [5.069, 9.499, 5.777], [9.181, 1.07, 16.994], [1.83, 3.434, 16.986], [4.764, 9.299, 13.612], [3.435, 9.015, 21.546], [4.552, 7.267, 21.834], [5.917, 0.264, 23.307], [1.48, 1.089, 16.161], [3.434, 5.52, 21.546], [4.55, 0.266, 21.832], [7.171, 7.618, 19.01], [3.334, 2.044, 17.801], [7.216, 9.009, 22.935], [3.435, 2.018, 21.544], [9.707, 7.172, 19.719], [8.685, 5.513, 21.546], [5.962, 2.01, 21.348], [8.36, 0.26, 23.357], [1.859, 0.285, 19.589], [7.156, 0.466, 16.404], [1.967, 9.014, 22.939], [2.553, 8.868, 19.579], [3.111, 3.768, 23.358], [4.525, 0.167, 19.805], [10.289, 8.973, 17.646], [8.36, 3.758, 23.356], [4.55, 3.769, 21.832], [8.365, 7.262, 23.363], [7.212, 2.009, 22.933], [3.658, 0.467, 16.193], [0.812, 6.196, 14.968], [2.586, 9.476, 17.613], [1.964, 2.016, 22.934], [0.729, 0.199, 17.829], [0.668, 3.766, 23.308], [8.687, 9.009, 21.545], [8.806, 8.937, 18.885], [3.267, 6.655, 14.261], [9.804, 7.261, 21.838], [9.8, 3.761, 21.833], [0.716, 9.005, 21.355], [7.215, 5.51, 22.935], [1.986, 4.135, 19.052], [5.667, 8.99, 18.733], [3.116, 7.268, 23.365], [2.482, 2.248, 19.621], [7.187, 0.266, 18.942], [3.43, 0.375, 13.158], [9.744, 0.103, 19.682], [5.963, 9.008, 21.351], [5.923, 7.262, 23.308], [5.645, 1.788, 18.972], [7.069, 3.21, 19.3], [5.918, 3.764, 23.306], [1.964, 5.517, 22.938], [4.386, 3.232, 19.766], [0.712, 2.01, 21.35], [9.602, 4.198, 19.684], [0.647, 5.649, 19.25], [5.963, 5.512, 21.35], [5.962, 0.024, 12.527], [0.713, 5.51, 21.352], [3.293, 4.755, 16.606], [9.434, 8.452, 12.86], [3.111, 0.268, 23.357], [8.684, 2.009, 21.542], [5.218, 0.093, 17.446], [0.673, 7.261, 23.313], [0.669, 0.266, 23.308], [1.875, 7.177, 18.841], [5.134, 3.919, 16.324], [4.315, 7.83, 19.699], [9.801, 0.26, 21.833], [3.417, 9.199, 15.182], [6.282, 5.242, 17.333], [10.121, 1.634, 14.955], [3.95, 2.333, 15.324], [8.949, 2.114, 18.992], [3.071, 7.476, 16.539], [8.128, 0.66, 14.608], [5.129, 1.98, 13.487], [7.327, 5.316, 19.387], [5.086, 6.057, 13.233], [6.295, 2.318, 16.97], [0.711, 2.227, 18.354], [6.045, 7.797, 14.264], [8.792, 5.874, 15.901], [5.039, 7.849, 17.146], [1.233, 7.138, 12.549], [0.522, 5.248, 17.299], [0.099, 3.685, 15.562], [6.941, 7.108, 16.252], [8.058, 10.048, 12.733]]}, "notes_on_the_results": {"known_limit": "Where our DFT code holds a lanthanide's 4f shell in the core, it uses pslibrary's PAW files with an added f projector. That projector was set by agreement with VASP, so a repeat in VASP isn't wholly independent. "}, "run_times": ["melt and quench of 2 cells with the learned potential PET-MAD, 64 runs (164 atoms): 2,476 to 5,236 s each on 4 vCPUs (AMD EPYC, Intel Xeon).", "r²SCAN relaxation in VASP, 128 runs (164 atoms): 1,748 to 6,874 s each on 16 vCPUs (AMD EPYC, Intel Xeon).", "HSE06 single point in VASP, 4 runs (164 atoms): 1,313 to 2,103 s each on 16 vCPUs (AMD EPYC, Intel Xeon)."]}